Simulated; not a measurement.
{"formula": "BaRuO3", "space_group": "Cm", "property": "the optical frequencies, with the atoms that move in each", "method": {"name": "lattice dynamics at Γ, starting from the crystal as relaxed in PBE0", "program": "Our DFT code for the ground state", "in_general": "The harmonic frequencies at the zone centre of the primitive cell are calculated in the ground state's own method and magnetic order, for a metal or an insulator. They leave out the longitudinal shift, anharmonicity and the rest of the zone, so they can't show that a crystal is stable. Against 15 or more crystals' measurements, r²SCAN's and HSE06's highest frequency was typically 2 or 3% off, more if soft. Our DFT code gives the force constants, or VASP the forces on displaced atoms, from which our own scripts take them. The scripts impose the crystal's symmetry and the acoustic sum rule, and find the modes."}, "structure": {"cell": {"a": 9.928, "b": 5.794, "c": 7.959, "beta": 114.22}, "sites": [["Ba", "2a", 0, 0, 0], ["Ba", "2a", 0.2152, 0, 0.6612], ["Ba", "2a", 0.4332, 0, 0.3145], ["Ru", "2a", 0.5995, 0, 0.8072], ["Ru", "2a", 0.721, 0, 0.161], ["Ru", "2a", 0.8292, 0, 0.5087], ["O", "2a", 0.5119, 0, 0.99], ["O", "2a", 0.6983, 0, 0.6477], ["O", "2a", 0.9277, 0, 0.3325], ["O", "4b", 0.1968, 0.2699, 0.3356], ["O", "4b", 0.2357, 0.2681, 0.981], ["O", "4b", 0.4585, 0.2569, 0.6659]], "relaxed_in": "PBE0", "starting_structure": "a calculated one from the Materials Project"}, "values": {"lowest_optical_vibration_at_Γ_in_cm⁻¹": null, "highest_vibration_at_Γ_without_the_longitudinal_shift_in_cm⁻¹": null}, "notes_on_the_results": {"notes": ["Optical vibrations: no result. Its electrons found their state only from a start with a U, so the response's own runs could settle in another."]}}